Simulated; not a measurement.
{"material": "amorphous B₆₉H₂₁N₁₀ at 1.824 g/cm³", "nominal_atomic_percent": {"B": 69.0, "H": 21.0, "N": 10.0}, "how_its_cells_were_made": "Learned potentials (NEPs) cooled 6 melts of about 118 atoms (starting temperature 2500 to 3300 K) at 5.4 to 24 K/ps, at the stated density. Of several coolings of each, the amorphous one of lowest energy was annealed by the learned potential PET-MAD. The amorphous ones were 6 from NEP89. VASP, in r²SCAN+rVV10 without spin, then relaxed each glass's atoms at 0 K. Springs hindered gas molecules from forming while it was hot. The density is an input. So fast a quench leaves far more dangling bonds than a real film has, and the composition may really crystallise or unmix.", "caution": "Some of these results are doubtful; see the notes after them.", "cell": "Number 2 of 6. One cell's values scatter about the glass's.", "atoms_in_the_cell": {"B": 83, "H": 25, "N": 12}, "structure": {"method": "A learned potential's quench, last relaxed in r²SCAN+rVV10 by our DFT code.", "cubic_cell_side_angstrom": 9.976, "positions_angstrom": {"B": [[7.45, 0.6, 0.83], [3.96, 1.76, 3.42], [4.21, 8.27, 0.42], [7.57, 3.75, 4.4], [0.0, 4.46, 2.97], [3.92, 7.79, 3.78], [0.12, 1.02, 0.78], [5.61, 7.25, 8.45], [6.41, 8.51, 4.12], [9.78, 8.61, 6.91], [6.79, 7.64, 7.19], [3.58, 9.6, 1.38], [5.17, 2.2, 5.89], [8.1, 4.86, 7.09], [0.32, 0.17, 4.57], [2.81, 3.43, 3.65], [5.34, 3.7, 2.7], [8.7, 4.96, 4.12], [6.86, 6.0, 6.21], [8.98, 7.82, 5.53], [3.79, 2.43, 5.03], [0.25, 2.85, 5.5], [4.21, 0.11, 2.95], [0.17, 1.7, 4.03], [8.42, 1.85, 3.0], [3.94, 5.42, 6.28], [6.4, 8.09, 2.43], [2.61, 8.16, 1.21], [9.26, 0.65, 8.84], [9.86, 2.76, 2.48], [4.81, 3.8, 5.63], [0.58, 0.05, 6.29], [0.29, 4.48, 4.8], [7.93, 8.85, 6.61], [2.08, 1.25, 9.02], [8.89, 5.9, 8.36], [7.72, 0.5, 5.95], [5.76, 9.65, 8.98], [6.23, 6.39, 9.88], [4.98, 7.78, 5.11], [5.23, 5.21, 8.99], [6.24, 1.03, 6.61], [3.47, 3.34, 8.93], [3.65, 6.72, 1.11], [0.6, 8.56, 5.31], [9.37, 1.23, 5.71], [5.5, 3.12, 7.33], [7.94, 5.84, 9.84], [5.74, 5.33, 3.09], [5.42, 9.16, 1.34], [4.55, 6.54, 2.56], [6.69, 4.16, 1.73], [8.27, 3.85, 2.72], [6.68, 4.65, 0.0], [2.82, 8.93, 2.78], [1.04, 3.2, 3.81], [7.77, 8.97, 4.89], [4.36, 1.19, 8.13], [0.85, 5.32, 1.74], [5.67, 7.03, 3.71], [5.88, 4.02, 4.33], [2.85, 7.14, 2.65], [7.09, 1.0, 2.75], [5.34, 6.83, 6.52], [6.84, 2.84, 3.05], [9.35, 8.78, 4.04], [8.19, 6.64, 7.0], [8.8, 3.98, 5.73], [3.04, 5.3, 0.37], [1.47, 3.23, 0.5], [4.37, 0.94, 4.99], [6.92, 5.47, 4.35], [9.0, 0.21, 7.21], [5.92, 9.74, 3.0], [3.38, 8.98, 8.4], [4.9, 9.4, 4.45], [6.49, 4.19, 8.1], [5.49, 5.12, 6.96], [8.24, 6.31, 5.09], [7.54, 7.21, 8.81], [8.08, 4.38, 8.83], [8.5, 0.49, 4.28], [5.38, 7.24, 1.13]], "H": [[3.69, 2.77, 1.59], [0.96, 5.3, 5.33], [8.59, 6.06, 0.83], [3.22, 0.64, 0.89], [9.39, 8.3, 2.96], [0.08, 6.03, 8.53], [1.58, 7.92, 5.15], [3.52, 7.41, 4.88], [8.03, 8.21, 9.2], [1.89, 9.46, 3.28], [0.98, 9.55, 9.38], [0.57, 6.44, 1.46], [3.65, 5.56, 5.14], [0.29, 0.2, 1.65], [2.54, 8.2, 8.08], [8.77, 3.45, 9.06], [1.56, 8.15, 0.64], [3.03, 4.57, 3.87], [3.04, 5.38, 7.06], [1.94, 6.5, 3.09], [0.26, 8.03, 7.82], [1.58, 0.5, 6.73], [7.52, 7.89, 2.07], [1.11, 2.78, 6.34], [7.87, 3.04, 5.44]], "N": [[6.26, 9.91, 0.32], [0.49, 2.42, 1.17], [2.29, 2.63, 9.4], [3.96, 2.97, 2.55], [1.82, 4.63, 0.87], [5.67, 0.54, 7.82], [8.65, 0.85, 0.13], [0.81, 0.58, 9.37], [4.71, 8.49, 8.9], [3.2, 0.44, 8.49], [3.87, 4.67, 9.35], [4.37, 2.59, 8.11]]}}, "density": {"method": "It's an input.", "g_per_cm3": 1.82}, "pressure": {"method": "The static pressure at that density, in r²SCAN+rVV10 by our DFT code.", "known_error": "It was within 1.5 GPa of VASP's in 19 films. It depends on the quench, and isn't a prediction of a deposited film's stress.", "gpa": -3.1}, "thermal_conductivity": {"method": "Calculated by the harmonic theory of Allen and Feldman, in r²SCAN+rVV10 without spin, by our plane-wave PAW DFT code. That relaxed the cell's atoms again at its volume, to 0.003 eV/Å, and found its force constants by perturbation theory, at 500 eV and the k-point (¼, ¼, ¼). They were interpolated to 4×4×4 wavevectors, with the long-ranged forces of the Born charges. A mode's diffusivity sums its couplings to the others by the heat flux, and we gave that sum's delta function a Gaussian's standard deviation of 2 meV, which is four spacings of the lower half of the modes. The modes have Bose–Einstein statistics, and the structure is frozen at every temperature. Anharmonicity, the long free paths of sound waves, any electrons' heat and a film's interfaces are left out.", "known_error": "It failed its check, and can read far too low. For 17 films of silicon nitride, silicon and carbon at room temperature, it gave a median 0.7 of the measured value, and 0.4 to 1.0 for eight in ten. It told them apart no better than one constant does. Hydrogenated silicon came out at a third of the measured value, and a bulk diamond-like carbon at under a tenth. Three carbon films read 0.8 to 1.5 at room temperature, and 0.4 to 0.9 at 100 K.", "cautions": ["Some of these results are doubtful; see the notes after them."], "at_300_k_w_per_m_k": 0.938, "along_x_y_and_z_at_300_k_w_per_m_k": [0.837, 1.04, 0.939], "by_temperature_w_per_m_k": {"100 K": 0.331, "150 K": 0.523, "200 K": 0.691, "250 K": 0.829, "300 K": 0.938, "400 K": 1.09, "500 K": 1.18, "600 K": 1.25}, "notes_on_the_results": {"cautions": ["In this cell, halving or doubling the Gaussian changes the value at 100 K by 24%."]}}, "dielectric_response": {"method": "Perturbation theory in r²SCAN+rVV10 by our DFT code, on a shifted 2×2×2 mesh, with the ions' part from the harmonic modes at Γ. One soft mode can dominate that part in a cell.", "known_error": "These weren't checked against measurements, and defect levels in a quenched cell's gap can inflate them. In 16 cells the electronic constant was a median 7% above that of a method in VASP, and the static one 11%.", "electronic_dielectric_constant": 6.79, "static_dielectric_constant": 9.23, "mean_born_charges_e": {"B": 0.39, "H": -0.2, "N": -2.27}}, "notes_on_the_results": {"caution": ["Some or all of this glass's cells have partly unmixed, into domains about as wide as a cell. So the values can depend on the cell's size, and needn't be a uniform glass's."]}, "run_times": ["r²SCAN+rVV10 relaxation, perturbation theory with a field and Allen–Feldman sums in our DFT code (120 atoms): 555 s on 16 vCPUs (AMD EPYC)."]}